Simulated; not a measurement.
{"material": "amorphous SiO₂/largely crystalline HfO₂ with an oxide layer of 50% Ce and 50% Te", "family": "dipole layers between amorphous silica and largely crystalline hafnia", "design": {"dopant": "Ce", "codopant": "Te", "share": 50}, "added_cations_1e14_per_cm2": {"Ce": 3.63, "Te": 3.63}, "method": "Learned potentials made this structure. NEP89 quenched the two films, and PET-MAD relaxed them, and then, with every mass set to 25 u, melted the middle of the stack at 5000 K, held it at 3200 K for 4.5 ps, cooled it to 1400 K in 9 ps and then to 100 K, and relaxed it. r²SCAN at 500 eV (PAW, Γ point, dipole correction) then relaxed it for up to 12 steps, towards 0.12 eV/Å. Atoms tagged 0 stayed where the potentials put them, and those tagged 2 moved as one body. The undoped stacks' and crystalline oxides' values were calculated beforehand in the DFT code, with the same PAW files. A threshold shift is the vacuum step of a blank, which is the same stack with a layer of HfO₂, less this stack's.", "check_against_measurements": "This method missed its check: for six elements, differences between mean shifts were 0.32 V off, where 0.25 was allowed and predicting no change gives 0.44. That supports a large change's direction, and not its size. The other quantities are unchecked. No measured shift was compared for Ce. No measured shift was compared for Te.", "limits": "There is no silicon channel, gate metal or fixed charge, and the layer was put at the interface by hand. The potentials have no explicit long-range electrostatics. PET-MAD's energies favour large dipoles more than r²SCAN's do, so it probably exaggerates differences between layers. The slab's free faces can set its gap. The melt's height is fixed by an assumed volume for each oxide, which the added thickness mostly repeats.", "note": "This is one small glass. Its step scatters from glass to glass by 0.6 to 1.2 V, depending on the layer, so only the mean of many is a prediction. A state's shares are as the DFT code divides it among the atoms, and another division would give other shares.", "zero_of_the_shifts": "The blank only adds HfO₂ to HfO₂, which should shift nothing, yet its vacuum step lies 0.26 ± 0.05 V from that of the stack with no layer, for an unknown cause. So the zero of these shifts is unsure by about that much, and those from the blank were mostly more negative than the measured ones.", "threshold_shift_of_all_cells_V": {"mean": -0.607, "standard_error": 0.07, "cells": 121, "mean_from_the_stack_with_no_layer": -0.352}, "r2SCAN": {"vacuum_step_hafnia_less_silica_eV": -0.202, "slab_gap_eV": 1.463, "highest_filled_state_shares": {"O": 0.95, "Si": 0.0, "Hf": 0.05, "Te": 0.0, "Ce": 0.0}, "lowest_empty_state_shares": {"O": 0.05, "Si": 0.0, "Hf": 0.0, "Te": 0.0, "Ce": 0.94}, "threshold_shift_V": -1.478, "largest_force_left_eV_per_angstrom": 0.113, "dopants": {"Ce": {"effective_coordination_number": 5.4, "oxygen_bond_angstrom": 2.257, "share_of_its_oxygens_on_Si": 0.35, "share_of_its_oxygens_on_Hf": 0.5}, "Te": {"effective_coordination_number": 3.3, "oxygen_bond_angstrom": 1.913, "share_of_its_oxygens_on_Si": 0.5, "share_of_its_oxygens_on_Hf": 0.29}}, "Si_O_Si_bridges": 40, "oxygens_on_one_Si": 16, "O_O_bonds": 0}, "structure_from_the_learned_potentials": {"cell_angstrom": [10.5, 10.5, 30.0], "elements": "O O Si O O Si O Si Si O O O Si O O O O O O O O O O Si O O O O O Si Si O Si Si O O O O Si O O O O Si Si O Si Si Si O O Si Si O Si O O O Si O O O Si O Si O O Si O O O Si O O Hf O O O Hf O Hf O O O O O O Hf O O Hf O O O O O Hf O Hf O Hf O Hf O Hf Hf O Hf Hf Hf O Hf O O Hf O O Hf O Hf O Hf O O O O O O O O Hf Hf O Hf O O O O Hf O Hf O O O Te O O O Te O Ce O O Ce Te O O O O O Ce O O O Te O Ce O", "tags": "101110010000011110111100011001100101111000100010100000101101001000011010121221211211122112111121122211222212222121212122112212211112111222211212111111111111111111111111", "positions_angstrom": [[6.683, 6.36, 10.695], [4.267, 9.809, 8.842], [1.426, 1.248, 11.814], [0.14, 1.651, 10.873], [2.475, 0.779, 10.561], [1.011, 0.326, 6.795], [6.202, 9.382, 6.922], [7.993, 8.252, 13.138], [4.406, 6.244, 7.263], [1.91, 1.123, 5.693], [3.037, 5.492, 7.654], [6.726, 3.792, 5.234], [10.164, 8.204, 6.682], [1.108, 6.362, 9.978], [9.241, 9.213, 13.37], [8.38, 6.704, 13.343], [1.125, 2.319, 16.107], [7.624, 4.59, 7.652], [2.59, 8.794, 10.366], [10.412, 3.899, 14.383], [2.067, 2.33, 12.797], [6.736, 8.759, 14.038], [8.337, 10.475, 7.912], [10.288, 6.881, 9.223], [7.386, 8.302, 8.96], [1.921, 3.917, 9.399], [7.452, 8.6, 11.605], [5.408, 3.419, 7.516], [9.9, 5.67, 8.217], [1.574, 6.682, 17.235], [5.294, 9.466, 14.008], [10.489, 1.35, 7.5], [3.357, 1.663, 6.22], [1.12, 4.806, 10.475], [8.288, 2.269, 6.58], [10.124, 4.186, 10.623], [1.847, 4.931, 11.913], [0.357, 4.16, 21.157], [7.667, 7.59, 10.38], [9.252, 4.658, 5.73], [2.946, 2.609, 7.501], [0.332, 9.541, 6.069], [1.854, 5.326, 16.408], [2.288, 4.052, 7.829], [7.985, 3.82, 6.262], [8.599, 2.178, 9.216], [6.001, 4.969, 11.215], [4.647, 9.438, 7.301], [2.728, 10.168, 9.422], [0.233, 6.815, 6.047], [1.908, 10.267, 8.019], [6.268, 4.406, 8.505], [8.918, 1.454, 7.818], [4.84, 5.424, 5.898], [10.226, 10.336, 13.955], [10.433, 8.205, 8.296], [3.239, 7.176, 12.37], [6.341, 3.906, 10.018], [7.622, 9.087, 7.575], [9.192, 7.084, 10.368], [4.16, 0.255, 6.448], [5.475, 5.844, 8.472], [9.406, 2.656, 10.61], [4.175, 7.852, 7.054], [10.364, 5.351, 6.685], [8.543, 8.26, 6.522], [1.026, 4.237, 6.828], [3.298, 5.511, 12.364], [2.459, 6.572, 18.675], [4.233, 2.712, 5.304], [8.433, 2.817, 11.858], [5.255, 3.833, 5.919], [0.393, 9.683, 19.021], [6.646, 0.742, 24.706], [6.815, 2.491, 20.664], [6.649, 4.242, 24.716], [1.395, 0.74, 24.706], [5.518, 0.745, 21.096], [2.69, 9.483, 24.337], [0.23, 2.497, 19.213], [6.741, 5.906, 20.561], [9.416, 2.49, 22.947], [2.984, 9.545, 19.007], [5.404, 2.433, 19.169], [6.063, 4.181, 17.236], [9.087, 7.742, 24.758], [6.694, 5.989, 22.754], [9.615, 2.519, 15.855], [5.52, 4.237, 21.055], [6.691, 9.492, 22.749], [1.55, 5.985, 20.62], [4.775, 0.54, 17.306], [2.806, 7.732, 20.949], [5.18, 6.105, 19.096], [6.695, 2.498, 22.752], [2.359, 8.013, 16.566], [9.423, 4.128, 19.49], [1.443, 5.986, 22.754], [2.693, 2.486, 24.34], [6.647, 7.743, 24.708], [6.996, 9.382, 20.614], [8.04, 7.561, 20.57], [7.942, 9.489, 24.333], [4.163, 9.485, 22.947], [0.029, 0.74, 23.233], [7.943, 2.488, 24.337], [5.523, 7.675, 21.12], [7.943, 5.989, 24.339], [2.691, 5.984, 24.342], [0.028, 7.739, 23.233], [3.836, 7.736, 24.764], [4.314, 0.666, 19.395], [3.841, 4.234, 24.766], [8.164, 2.447, 19.145], [5.277, 7.736, 23.236], [0.282, 7.907, 20.985], [4.165, 5.986, 22.954], [9.383, 0.792, 19.394], [1.394, 7.736, 24.709], [0.032, 4.239, 23.237], [3.958, 2.78, 15.835], [1.674, 9.572, 20.656], [9.087, 0.736, 24.758], [9.414, 9.49, 22.941], [7.998, 0.679, 20.904], [3.835, 0.731, 24.76], [1.445, 2.496, 22.753], [2.777, 10.499, 15.566], [2.73, 4.311, 20.281], [0.269, 0.724, 21.073], [4.166, 7.834, 19.509], [5.282, 4.238, 23.24], [3.572, 5.028, 13.833], [1.689, 2.478, 20.574], [8.365, 9.496, 19.022], [4.168, 2.489, 22.953], [1.441, 9.487, 22.75], [9.091, 4.237, 24.76], [5.277, 0.736, 23.234], [10.419, 5.91, 19.5], [9.677, 7.892, 19.217], [1.398, 4.239, 24.715], [9.748, 1.005, 17.272], [9.415, 5.989, 22.95], [2.35, 8.814, 14.842], [7.907, 3.684, 15.218], [4.325, 8.512, 14.846], [5.342, 0.518, 14.447], [4.236, 8.21, 11.151], [2.841, 0.767, 20.923], [2.12, 3.665, 14.686], [5.505, 9.383, 19.26], [0.078, 7.29, 17.47], [8.586, 4.485, 13.246], [5.463, 1.681, 16.022], [9.455, 1.176, 14.373], [7.881, 5.629, 18.754], [8.039, 4.271, 20.937], [0.886, 0.016, 12.774], [2.831, 2.072, 18.744], [4.213, 4.132, 18.631], [0.449, 9.691, 15.286], [6.499, 4.582, 12.655], [4.61, 9.554, 12.438], [7.652, 5.099, 16.818], [9.231, 4.066, 17.316], [1.46, 0.488, 17.218], [4.386, 5.195, 11.205]]}, "structure_after_r2SCAN": {"cell_angstrom": [10.5, 10.5, 30.0], "elements": "O O Si O O Si O Si Si O O O Si O O O O O O O O O O Si O O O O O Si Si O Si Si O O O O Si O O O O Si Si O Si Si Si O O Si Si O Si O O O Si O O O Si O Si O O Si O O O Si O O Hf O O O Hf O Hf O O O O O O Hf O O Hf O O O O O Hf O Hf O Hf O Hf O Hf Hf O Hf Hf Hf O Hf O O Hf O O Hf O Hf O Hf O O O O O O O O Hf Hf O Hf O O O O Hf O Hf O O O Te O O O Te O Ce O O Ce Te O O O O O Ce O O O Te O Ce O", "tags": "101110010000011110111100011001100101111000100010100000101101001000011010121221211211122112111121122211222212222121212122112212211112111222211212111111111111111111111111", "positions_angstrom": [[6.687, 6.28, 10.678], [4.267, 9.809, 8.842], [1.398, 1.133, 11.791], [0.117, 1.573, 10.865], [2.47, 0.715, 10.558], [1.011, 0.326, 6.795], [6.202, 9.382, 6.922], [7.932, 8.142, 13.11], [4.406, 6.244, 7.263], [1.91, 1.123, 5.693], [3.037, 5.492, 7.654], [6.726, 3.792, 5.234], [10.164, 8.204, 6.682], [1.087, 6.322, 9.99], [9.274, 8.99, 13.247], [8.249, 6.586, 13.324], [1.038, 2.045, 16.026], [7.624, 4.59, 7.652], [2.548, 8.722, 10.284], [10.324, 3.683, 14.342], [2.036, 2.212, 12.773], [6.716, 8.739, 14.014], [8.337, 10.475, 7.912], [10.288, 6.881, 9.223], [7.386, 8.302, 8.96], [1.904, 3.896, 9.385], [7.382, 8.525, 11.591], [5.408, 3.419, 7.516], [9.9, 5.67, 8.217], [1.468, 6.358, 17.134], [5.221, 9.325, 13.91], [10.489, 1.35, 7.5], [3.357, 1.663, 6.22], [1.08, 4.756, 10.465], [8.288, 2.269, 6.58], [10.094, 4.124, 10.601], [1.811, 4.811, 11.897], [0.21, 3.762, 21.026], [7.642, 7.54, 10.363], [9.252, 4.658, 5.73], [2.946, 2.609, 7.501], [0.332, 9.541, 6.069], [1.695, 5.012, 16.277], [2.288, 4.052, 7.829], [7.985, 3.82, 6.262], [8.599, 2.178, 9.216], [5.98, 4.902, 11.215], [4.647, 9.438, 7.301], [2.725, 10.126, 9.413], [0.233, 6.815, 6.047], [1.908, 10.267, 8.019], [6.268, 4.406, 8.505], [8.918, 1.454, 7.818], [4.84, 5.424, 5.898], [10.217, 10.126, 13.867], [10.433, 8.205, 8.296], [3.118, 7.066, 12.282], [6.317, 3.86, 9.999], [7.622, 9.087, 7.575], [9.176, 7.061, 10.354], [4.16, 0.255, 6.448], [5.475, 5.844, 8.472], [9.395, 2.598, 10.619], [4.175, 7.852, 7.054], [10.364, 5.351, 6.685], [8.543, 8.26, 6.522], [1.026, 4.237, 6.828], [3.248, 5.406, 12.366], [2.346, 6.174, 18.554], [4.233, 2.712, 5.304], [8.399, 2.726, 11.841], [5.255, 3.833, 5.919], [0.262, 9.326, 18.893], [6.488, 0.344, 24.58], [6.706, 2.097, 20.547], [6.491, 3.843, 24.59], [1.237, 0.342, 24.581], [5.387, 0.338, 20.967], [2.533, 9.084, 24.212], [0.128, 2.097, 19.08], [6.62, 5.549, 20.456], [9.258, 2.092, 22.821], [2.857, 9.16, 18.889], [5.308, 2.02, 19.044], [6.008, 3.827, 17.197], [8.93, 7.344, 24.633], [6.536, 5.59, 22.629], [9.535, 2.242, 15.762], [5.364, 3.851, 20.868], [6.533, 9.093, 22.623], [1.42, 5.603, 20.512], [4.693, 0.196, 17.198], [2.67, 7.34, 20.82], [5.078, 5.739, 18.967], [6.537, 2.1, 22.627], [2.331, 7.625, 16.451], [9.31, 3.748, 19.398], [1.285, 5.588, 22.629], [2.535, 2.087, 24.215], [6.489, 7.345, 24.582], [6.853, 9.002, 20.5], [7.912, 7.191, 20.483], [7.784, 9.09, 24.207], [4.005, 9.086, 22.821], [-0.129, 0.341, 23.107], [7.786, 2.09, 24.211], [5.38, 7.291, 20.992], [7.785, 5.59, 24.214], [2.534, 5.585, 24.216], [-0.13, 7.34, 23.108], [3.678, 7.338, 24.639], [4.198, 0.26, 19.28], [3.683, 3.836, 24.641], [8.06, 2.075, 19.041], [5.119, 7.338, 23.111], [0.142, 7.518, 20.846], [4.008, 5.588, 22.828], [9.249, 0.397, 19.282], [1.237, 7.337, 24.584], [-0.126, 3.841, 23.111], [3.87, 2.521, 15.87], [1.536, 9.181, 20.537], [8.93, 0.338, 24.632], [9.256, 9.092, 22.816], [7.866, 0.296, 20.782], [3.678, 0.332, 24.634], [1.288, 2.097, 22.628], [2.716, 10.186, 15.556], [2.598, 3.923, 20.204], [0.124, 0.339, 20.949], [4.034, 7.45, 19.38], [5.124, 3.84, 23.115], [3.504, 4.93, 13.837], [1.551, 2.083, 20.478], [8.23, 9.11, 18.909], [4.01, 2.09, 22.828], [1.283, 9.088, 22.625], [8.933, 3.839, 24.635], [5.119, 0.338, 23.109], [10.316, 5.528, 19.366], [9.532, 7.502, 19.104], [1.24, 3.84, 24.589], [9.635, 0.691, 17.134], [9.258, 5.59, 22.825], [2.307, 8.535, 14.794], [7.807, 3.398, 15.153], [4.281, 8.29, 14.698], [5.151, 0.377, 14.349], [4.148, 8.053, 11.071], [2.704, 0.368, 20.802], [2.073, 3.459, 14.674], [5.381, 8.984, 19.123], [-0.021, 6.964, 17.346], [8.518, 4.351, 13.273], [5.369, 1.41, 15.992], [9.401, 0.95, 14.246], [7.805, 5.327, 18.659], [7.896, 3.899, 20.816], [0.89, -0.134, 12.71], [2.713, 1.689, 18.654], [4.131, 3.75, 18.62], [0.4, 9.466, 15.204], [6.441, 4.476, 12.651], [4.588, 9.385, 12.323], [7.547, 4.773, 16.756], [9.131, 3.749, 17.237], [1.335, 0.234, 17.159], [4.363, 5.15, 11.205]]}, "run_times": ["melt and quench of 2 cells with the learned potential PET-MAD, 64 runs (168 atoms): 3,313 to 7,117 s each on 4 vCPUs (AMD EPYC).", "r²SCAN relaxation, 127 runs (168 atoms): 425 to 18,325 s each on 16 vCPUs (AMD EPYC, Intel Xeon).", "HSE06 single point, 4 runs (168 atoms): 764 to 3,109 s each on 16 vCPUs (AMD EPYC, Intel Xeon)."]}